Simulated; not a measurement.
{"formula": "SrCaNp2O8", "space_group": "C2/m", "property": "relaxed structure and formation energy", "method": {"name": "r²SCAN+U (U = 1 eV on Np)", "program": "dft", "known_error": "On 18 oxides and halides of Np and Pu in our tests, each left out of the fit of its elements' energies, it missed measured formation enthalpies by 0.04 eV per atom on average, but, partly against estimated enthalpies, it put some halides 0.05 to 0.27 too low."}, "notes": ["A learned potential took the relaxation's first steps, and DFT finished it. No distortion of lower symmetry was looked for, except any that an order of spins or orbitals brings, so the crystal may be unstable against one.", "The values with spin–orbit coupling rest on a further run, with no atom moved and the spins started along c. All the others leave it out.", "The hull is built from a list of measured and predicted phases of these elements, in the same method. Most of those were relaxed by a learned potential and then loosely by DFT, which in a few left the potential's cell as it was.", "The energies of the metals with a U, and of O₂, F₂ and Cl₂, each have a shift that is fitted to measured formation enthalpies.", "A label such as O1 counts that element's sites, in the structure's order.", "The formation energy is relative to fcc Sr (ferromagnetic in r²SCAN, unlike the real metal; the moments lower that metal by about 8 meV per Sr atom), fcc Ca, Np's fitted energy and O₂'s fitted energy.", "Our list of phases has no other structure of this formula, so none was compared.", "The moments on neptunium are the spins alone, without the orbital moment, which opposes the spin and is usually as large or larger. The real moments on neptunium, and their order, may be quite different, or they may vanish.", "Neptunium has no stable isotope, so this crystal is radioactive.", "The formation energy isn't corrected for spin–orbit coupling.", "In our tests on NpO₂ and PuO₂, the gap in r²SCAN+U was 0.9 to 1.4 eV too narrow (against the measured gaps in McCleskey et al., J. Appl. Phys. 113, 013515, 2013).", "With spin–orbit coupling a gap in r²SCAN+U is usually too narrow, so it needn't be nearer the real one than the gap without.", "r²SCAN+U can choose the wrong magnetic order, or give one to a crystal that really has none."], "caution": "Some of these results are doubtful; see the notes after them.", "values": {"formation_energy_eV_per_atom": -3.157, "energy_above_hull_meV_per_atom": 48, "band_gap_eV": 1.27, "gap_is_direct": false, "least_direct_gap_eV": 1.47, "density_g_per_cm3": 7.59, "volume_Å3_per_atom": 13.3, "magnetic_order": "antiferromagnetic", "kind_of_order_is_decided_in_this_method": false, "net_moment_μB_per_formula_unit": 0.0, "band_gap_with_spin_orbit_eV": 1.16, "dimensions_of_bonding": 3, "is_polar": false, "nearest_neighbours_Å": {"Np–O": 1.94, "Ca–O": 2.38, "Sr–O": 2.5}, "neighbours": {"Sr": "8 O (2 at 2.50, 4 at 2.56 and 2 at 2.58 Å)", "Ca": "8 O (2 at 2.38, 2 at 2.39 and 4 at 2.51 Å) [CaO₈ cube]", "Np": "8 O (4 at 1.94 to 2.13 and 4 at 2.43 Å)", "O1": "3 Np (1 at 2.11 and 2 at 2.43 Å) and 1 Sr at 2.58 Å", "O2": "1 Np at 1.94 Å and 3 Ca (1 at 2.38 and 2 at 2.51 Å)", "O3": "1 Np at 1.95 Å and 3 Sr (1 at 2.50 and 2 at 2.56 Å)", "O4": "3 Np (1 at 2.13 and 2 at 2.43 Å) and 1 Ca at 2.39 Å"}, "shortest_distances_of_other_pairs_Å": {"Ca–Np": 3.54, "Sr–Np": 3.71, "Sr–Sr": 3.83, "Ca–Ca": 3.83, "Np–Np": 3.83}, "lowest_mixture_of_other_formulas": [{"formula": "CaNpO4", "space_group": "P2_1/c", "share_of_atoms": 0.5, "formation_energy_eV_per_atom": -3.193, "structure_is_from": "Alexandria"}, {"formula": "SrNpO4", "space_group": "Pbcm", "share_of_atoms": 0.5, "formation_energy_eV_per_atom": -3.217, "structure_is_by_analogy": true}], "energy_above_that_mixture_meV_per_atom": 48}, "structure": {"cell": {"a": 6.404, "b": 4.185, "c": 12.056, "beta": 99.01}, "sites": [["Sr", "2a", 0, 0, 0], ["Ca", "2d", 0, 0.5, 0.5], ["Np", "4i", 0.251, 0, 0.7424], ["O", "4i", 0.058, 0, 0.2169], ["O", "4i", 0.1828, 0, 0.5796], ["O", "4i", 0.3215, 0, 0.9062], ["O", "4i", 0.4384, 0, 0.2993]], "relaxed_in": "r²SCAN+U (U = 1 eV on Np)", "before_relaxation": {"source": "a calculated one, made by putting other elements into a structure from the Materials Project or the Crystallography Open Database and relaxing it with the learned potential PET-OMat", "space_group": "R-3m", "cell": {"a": 3.927, "c": 36.087}, "sites": [["Sr", "3a", 0, 0, 0], ["Ca", "3b", 0, 0, 0.5], ["Np", "6c", 0, 0, 0.2474], ["O", "6c", 0, 0, 0.0728], ["O", "6c", 0, 0, 0.1931], ["O", "6c", 0, 0, 0.3021], ["O", "6c", 0, 0, 0.4329]]}}, "notes_on_the_results": {"notes": ["The crystal's relaxation began in space group R-3m with 12 atoms in the primitive cell, and didn't keep that symmetry.", "Through its 8 O, Sr shares edges with 6 Sr and 6 Np. Through its 8 O, Ca shares edges with 6 Ca and 6 Np. Through its 8 O, Np shares edges with 3 Sr, 3 Ca and 6 Np.", "The magnetic order is undecided, since the lowest states are too close to rank with confidence.", "Occupations of the f shells' natural orbitals, out of 1 for each spin, with U = 1 eV on Np: Np, majority 0.99, 0.48, 0.39, 0.20, 0.17, 0.12 × 2 and minority 0.38, 0.26, 0.16 × 2, 0.11, 0.10, 0.03. These 5f orbitals are found without spin–orbit coupling, which would mix them, so the real states are combinations of them.", "The electrons with a U may settle in several states, and this is the lowest that a search found in this cell. The orbitals with a U have less symmetry than the starting structure, and the atoms were free to follow. An order of f orbitals can distort a crystal far more here than it really does.", "The band gap is indirect, from a point near k = (0.46, 0, 0.07) to the zone-boundary point k = (1, 0, −0.5). The least direct gap lies at a point near k = (0.67, 0, 0). Here k is in the reciprocal axes of the conventional cell."]}, "run_times": {"relaxation_and_ground_state": ["r²SCAN+U single point, 15 runs: from 7 s (12 atoms, 64 k-points, light settings) to 1.8 min (24 atoms, 32 k-points, spin-polarised, light settings) on 4 vCPUs, summing to 14 min.", "r²SCAN+U single point, 12 runs (spin-polarised): from 26 s (12 atoms, 100 k-points) to 1.9 min (12 atoms, 300 k-points) on 16 vCPUs (Intel Xeon), summing to 9.4 min.", "r²SCAN+U search for the lowest filling of the orbitals, 3 runs (12 atoms, spin-polarised, light settings): from 22 s (15 k-points) to 3.8 min (16 k-points) on 4 vCPUs (Intel Xeon), summing to 4.8 min.", "r²SCAN+U relaxation, 3 runs (12 atoms, spin-polarised): from 25 s (120 k-points, 2 steps) to 2.8 min (128 k-points, 11 steps) on 16 vCPUs (Intel Xeon), summing to 5.2 min.", "r²SCAN+U single point with band energies, 3 runs (12 atoms, 300 k-points, spin-polarised): from 86 s (bands at 138 k-points) to 2.0 min (bands at 38 k-points) on 16 vCPUs, summing to 5.4 min.", "r²SCAN+U single point with band energies (12 atoms, 36 k-points, bands at 13 k-points, spin-polarised): 88 s on 4 vCPUs (Intel Xeon).", "r²SCAN+U+SOC single point with band energies, 2 runs (12 atoms, 36 k-points): 45 s (bands at 13 k-points) and 6.5 min (with a search for the band edges over many further k-points) on 16 vCPUs.", "Together these used 8.6 vCPU-hours."]}}